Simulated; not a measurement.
{"formula": "Cs2Mn(SeO4)2·6H2O", "space_group": "P2_1/c", "property": "Bader charges", "method": {"name": "r²SCAN+U (U = 1.7 eV on Mn), with Bader's analysis of the density", "program": "our DFT code", "known_error": "In our tests on over 100 crystals, our DFT code's and VASP's mean charges of an element differed by 0.01 e in the median, and by about 0.3 e at most, in perchlorates, where our DFT code's match a calculation with all the electrons."}, "notes": ["Sites are numbered by element in the order of the structure's list, and are given only where an element's atoms differ by 0.05 e or more.", "A Bader charge is not an oxidation state: in a salt it's usually smaller, and in an alloy it also counts how the atoms share the space.", "Our own script averages the atoms' charges, and gives any maximum of the density on a bond between two like atoms of a non-metal or metalloid to those atoms.", "The remaining notes are on the crystal's structure and ground state.", "In our tests on oxides of divalent Mn or Ni, the gap in r²SCAN with a U was mostly too narrow, by up to 1.8 eV.", "r²SCAN+U can choose the wrong magnetic order, or give one to a crystal that really has none."], "caution": "The crystal's structure or ground state is in some doubt; see the notes after the results.", "values": {"mean_charges_e": {"Cs": 0.91, "Mn": 1.62, "H": 0.64, "Se": 2.95, "O": -1.21}, "charges_of_unlike_sites_e": {"O1": -1.29, "O2": -1.16, "O3": -1.29, "O4": -1.15, "O5": -1.29, "O6": -1.16, "O7": -1.16}, "mean_basin_volumes_Å3": {"Cs": 37.2, "Mn": 10.3, "H": 1.8, "Se": 8.7, "O": 18.7}}, "structure": {"cell": {"a": 6.503, "b": 13.135, "c": 9.563, "beta": 106.27}, "sites": [["Cs", "4e", 0.3517, 0.1476, 0.6358], ["Mn", "2a", 0, 0, 0], ["H", "4e", 0.0141, 0.6837, 0.6546], ["H", "4e", 0.0753, 0.5983, 0.7743], ["H", "4e", 0.0956, 0.1299, 0.2397], ["H", "4e", 0.3176, 0.0979, 0.2121], ["H", "4e", 0.342, 0.5626, 0.4033], ["H", "4e", 0.3207, 0.6399, 0.5215], ["Se", "4e", 0.2597, 0.6431, 0.1002], ["O", "4e", 0.0074, 0.1113, 0.8273], ["O", "4e", 0.0402, 0.6844, 0.1372], ["O", "4e", 0.1656, 0.1123, 0.1647], ["O", "4e", 0.1997, 0.5711, 0.9538], ["O", "4e", 0.299, 0.5677, 0.4935], ["O", "4e", 0.4052, 0.5747, 0.2378], ["O", "4e", 0.4056, 0.7409, 0.0776]], "relaxed_in": "r²SCAN+U (U = 1.7 eV on Mn)", "starting_structure": "a measured one from the Crystallography Open Database"}, "ground_state": {"method": "r²SCAN+U", "program": "our DFT code", "energy_above_hull_meV_per_atom": 0, "magnetic_order": "ferromagnetic", "kind_of_order_is_decided_in_this_method": false}, "notes_on_the_results": {"notes": ["The remaining notes are on the crystal's structure and ground state.", "The magnetic order is undecided, since the lowest states are too close to rank with confidence."]}, "run_times": {"this_property": ["Our DFT code, r²SCAN+U single point with Bader charges (62 atoms, 48 k-points, spin-polarised): 1.7 min on 16 vCPUs (AMD EPYC)."]}}